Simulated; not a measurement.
{"formula": "La(SeO3)2", "space_group": "C2/c", "property": "band gap", "method": {"name": "HSE06, without phonons or spin–orbit coupling", "program": "dft", "known_error": "In our tests HSE06 left no gap in two magnets that are measured to have one of about 1 eV or more."}, "notes": ["The calculation keeps the crystal's symmetry, so it could miss a gap that needs orbitals or charges to order, or atoms to pair.", "The remaining notes are on the crystal's structure and ground state.", "Without a U, r²SCAN can turn an insulating oxide or halide with moments into a metal.", "r²SCAN can give a metal moments that are too large, or that the real one lacks, and can choose the wrong order."], "caution": "The crystal's structure or ground state is in some doubt; see the notes after the results.", "values": {"band_gap_eV": 0.0, "sizes_of_the_largest_moments_within_atomic_spheres_μB": {"O": 0.2}}, "structure": {"cell": {"a": 11.32, "b": 8.053, "c": 7.421, "beta": 124.87}, "sites": [["La", "4e", 0, 0.1579, 0.25], ["Se", "8f", 0.1899, 0.4928, 0.7106], ["O", "8f", 0.0993, 0.333, 0.0844], ["O", "8f", 0.133, 0.0449, 0.6402], ["O", "8f", 0.1852, 0.3867, 0.5068]], "relaxed_in": "r²SCAN", "starting_structure": "a calculated one from the Alexandria database"}, "ground_state": {"method": "r²SCAN", "program": "dft", "energy_above_hull_meV_per_atom": 101, "band_gap_eV": 0.0, "magnetic_order": "antiferromagnetic", "kind_of_order_is_decided_in_this_method": false}, "notes_on_the_results": {"notes": ["The valence and conduction bands overlap, by at least 0.06 eV.", "The remaining notes are on the crystal's structure and ground state.", "Another structure of this formula, one built by analogy with a form of CeSe₂O₆, in space group P2_1/c, lies 6 meV per atom below the crystal.", "The magnetic order is undecided, since the lowest states are too close to rank with confidence."]}, "run_times": {"this_property": ["HSE06 single point with band energies (18 atoms, 60 k-points, bands at 11 k-points, spin-polarised): 1.7 min on 16 vCPUs (AMD EPYC)."]}}